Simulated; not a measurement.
{"formula": "Ag2Ga2TeS3", "space_group": "C2", "property": "dielectric response", "method": {"name": "r²SCAN perturbation theory, at 0 K", "program": "dft"}, "notes": ["In our tests on crystals that have gaps under 1.5 eV and no Pb or Bi, the electronic permittivity was up to 40% off.", "The indices and the reflectance, at normal incidence, hold well below the gap and above the vibrations, and the polarisability is by Clausius and Mossotti's relation. A single permittivity is a mean over directions, and the single index and the reflectance follow from the mean electronic permittivity. The principal indices are listed lowest first, and the birefringence is their spread.", "Tensors have x along a and y in the plane of a and b, and a Born tensor is that of the atom at its site's listed position, with a row for each direction of the field. An element's sites are numbered in the structure's order.", "The listed frequencies are harmonic, at Γ and transverse, with each degenerate set given once. Stability away from Γ wasn't calculated.", "The static permittivity is for a cell that keeps its shape, so it leaves out any part from a piezoelectric strain.", "The values leave out spin–orbit coupling.", "The remaining notes are on the crystal's structure and ground state.", "r²SCAN puts Cu's and Ag's filled d levels too high, so such a compound's gap is typically 0.6 to 1.1 eV too narrow, and can close."], "caution": "Some of these results are doubtful; see the notes after them.", "values": {"static_permittivity": 10.1, "electronic_permittivity": 7.09, "ionic_permittivity": 3.0, "refractive_index": 2.66, "principal_refractive_indices": [2.618, 2.655, 2.716], "birefringence": 0.098, "reflectance_below_the_gap": 0.206, "electronic_polarisability_Å3_per_formula_unit": 30.1, "static_permittivity_tensor": [[9.86, 0, 0.25], [0, 10.1, 0], [0.25, 0, 10.3]], "electronic_permittivity_tensor": [[6.86, 0, 0.05], [0, 7.05, 0], [0.05, 0, 7.37]], "born_charges_e": [{"site": "Ag", "mean": 1.12, "tensor": [[1.01, 0.04, -0.1], [-0.04, 1.19, 0.11], [-0.08, 0.01, 1.16]]}, {"site": "Ga", "mean": 2.76, "tensor": [[2.77, 0.12, 0.12], [-0.15, 2.69, 0.22], [0.04, -0.27, 2.82]]}, {"site": "Te", "mean": -1.33, "tensor": [[-0.93, 0, -0.17], [0, -1.09, 0], [-0.24, 0, -1.96]]}, {"site": "S1", "mean": -2.16, "tensor": [[-2.86, 0, 0.41], [0, -1.86, 0], [0.55, 0, -1.76]]}, {"site": "S2", "mean": -2.14, "tensor": [[-1.88, -0.62, -0.14], [-0.76, -2.41, -0.32], [-0.12, -0.45, -2.12]]}], "infrared_active_frequencies_cm-1": [24, 38, 56, 61, 85, 89, 124, 131, 148, 173, 201, 202, 207, 211, 232, 285, 304, 313, 337, 338, 343], "permittivity_that_each_adds": [0.06, 0.02, 0.01, 0.0, 0.04, 0.12, 0.08, 0.18, 0.07, 0.01, 0.17, 0.6, 0.08, 0.08, 0.1, 0.14, 0.44, 0.21, 0.19, 0.17, 0.23], "other_optical_frequencies_cm-1": [], "highest_polar_longitudinal_frequency_cm-1": 371}, "structure": {"cell": {"a": 12.124, "b": 5.797, "c": 6.044, "beta": 117.53}, "sites": [["Ag", "4c", 0.143, 0, 0.8735], ["Ga", "4c", 0.1292, 0.4557, 0.3928], ["Te", "2a", 0, 0.703, 0], ["S", "2b", 0, 0.2462, 0.5], ["S", "4c", 0.2492, 0.7123, 0.7033]], "relaxed_in": "r²SCAN", "starting_structure": "a calculated one, made by putting other elements into a structure from the Materials Project or the Crystallography Open Database and relaxing it with the learned potential PET-OMat"}, "ground_state": {"method": "r²SCAN", "program": "dft", "energy_above_hull_meV_per_atom": 25, "magnetic_order": "none"}, "notes_on_the_results": {"notes": ["The k-mesh may be coarse for the vibrations. It wasn't refined further, since a small error in their forces would change the static permittivity by under 4%.", "The least direct gap is only 1.33 eV in r²SCAN, whose gaps are usually too narrow, so the electronic permittivity and the figures that follow from it may be too large. In our tests r²SCAN's ε∞ was 7% above measurement in GaAs, but 29% in Cu₂O, whose band edge has d states.", "Of the 3.00 that the ions add to the mean permittivity, 0.60 comes from the vibration at 202 cm⁻¹ (kinetic energy 41% S, 37% Ga and 19% Te) and 0.44 from that at 304 cm⁻¹ (64% S and 35% Ga). The lowest vibration that adds 0.1 or more is at 89 cm⁻¹ (50% Ag, 38% Ga and 12% S), and adds 0.12. The polar vibrations' mean frequency, weighted by what each adds and taken over inverse squares, is 192 cm⁻¹. That leaves out those under 85 cm⁻¹, which together add only 0.09.", "The lowest optical vibration's kinetic energy is 74% Ag and 11% Te, and the highest one's 83% S and 16% Ga."], "on_the_method": {"known_error": "In our tests against measurements, in r²SCAN, electronic permittivities over 5, in transition metals' compounds, were typically 16% too high (12 crystals), and static ones under 20 in those compounds were 13% off (10, mostly measured at room temperature)."}}, "run_times": {"this_property": ["r²SCAN DFPT Γ-point phonons, permittivity and Born charges with their ground state (8 atoms, 120 k-points, 8×8×8 k-mesh for the density and further k-points of its own for the field's response): 99 s on 16 vCPUs (AMD EPYC)."]}}